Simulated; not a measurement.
{"material": "Cr(110) on Sn-ended CaSnO₃(010) (orthorhombic perovskite structure)", "family": "metal films on oxides and halides", "design": {"metal": "Cr(110)", "substrate": "CaSnO3(010):Sn"}, "interface": "Cr(110) on Sn-ended CaSnO₃(010) (orthorhombic perovskite structure)", "metal_structure": "bcc", "model": "A clean film on a clean face, at 0 K. It is strained to a common cell with at least six of its atoms to a layer, and never to a smaller one or a multiple of that, even where the two lattices match, so it usually meets the face at many different sites. The work of adhesion is the work to part them, or twice the metal's surface energy if that is less. The contact angle follows from it by the Young–Dupré equation.", "method": "r²SCAN+rVV10 with PAW at 450 eV, in our DFT code. The learned potential PET-MAD searched for the face's reconstruction and the film's placing, and DFT relaxed the lowest that it found, with the ceramic's lower half held and the film's outer layers rigid. There is no dipole correction. Each material's crystal and surface energy, and an insulator's band edges, were calculated once beforehand, and aren't among this design's timed runs.", "check_against_measurements": {"summary": "The work of adhesion was compared with published wetting, mostly read at second hand (Harding 1970, Ogino 1973, Li 1992, Gladkikh 2015, and others). Nearly all is of liquid drops, whose works were divided by 0.78, the median ratio of the liquids' measured tensions to the calculated surface energies. On 46 pairs, changes were 0.73 J/m² off, against 0.84 for predicting none, but changes of substrate alone were no better than predicting none, and Fe, Co and Ni on silica came out about 1 J/m² too low. So the least change is supported only for a change of metal. A single contact angle, fitted to all pairs, does better, at 0.60. Pairs that reacted in the laboratory were left out, though some are allowed here, such as Ti on MgO. The angle was not scored, and the height and the barrier are unchecked. Three pairs that were found later, on Y₂O₃ and BaTiO₃, were missed by 0.4 to 0.6 J/m², and leave those figures nearly as they are. Only 16 of the listed crystals were compared, so the rest are unchecked, as are films of Sb, Bi and compounds.", "properties": {"work of adhesion": {"bar": "missed, with an error in a change of 0.73 J/m² where at most 0.45 was allowed, and 73% of signs right where 80% were needed", "least_change_taken_as_resolved": "0.8 J/m²"}}, "failed": {"a work of adhesion's change between two substrates": "an error in a change of 0.68 J/m², against a bar of 0.45 and 0.60 for predicting no change"}}, "warnings": ["This face's ending names its highest atoms, or an ionic crystal's highest cation, which needn't make up its whole outer plane.", "A barrier below about 1 eV may be no barrier at all, since r²SCAN's Fermi level stops near its own conduction edge, which lies up to 0.8 eV below HSE06's.", "This method makes chromium far too magnetic, with 2.4 to 2.8 μB inside test films and a lattice constant of 2.945 Å in our DFT code, and 2.7 μB and 2.950 Å for the crystal in VASP, against a measured 0.62 μB and 2.884 Å (as quoted by Harris-Lee et al. 2021, arXiv:2103.02532). Held nonmagnetic, in cells of other strains, its surface energy was a quarter higher, and its work to part about 0.1 J/m² higher on three oxides and 1.0 higher on one nitride. So its values needn't be real chromium's.", "The pair was screened for reactions by a potential with no spin, which can miss this metal's."], "caution": "Some of these results are doubtful; see the notes after them.", "work_of_adhesion_J_per_m2": 3.28, "work_to_part_J_per_m2": 3.28, "work_to_part_before_sides_relax_J_per_m2": 6.33, "work_to_part_by_PET_MAD_J_per_m2": 3.26, "given_back_as_sides_relax_J_per_m2": {"film": 0.12, "ceramic": 2.92}, "contact_angle_degrees": 87, "metal_surface_energy_J_per_m2": 3.13, "ceramic_surface_energy_mean_of_both_faces_J_per_m2": 1.57, "first_layer_above_highest_ceramic_atom_angstrom": 1.26, "first_layer_to_nearest_ceramic_atom": {"Cr–Ca": {"least_angstrom": 4.44, "mean_angstrom": 4.85, "film_atoms": 16, "film_atoms_near_the_least": 8, "near_means_within_angstrom": 0.35}, "Cr–O": {"least_angstrom": 1.89, "mean_angstrom": 2.28, "film_atoms": 16, "film_atoms_near_the_least": 12, "near_means_within_angstrom": 0.35}, "Cr–Sn": {"least_angstrom": 2.64, "mean_angstrom": 2.91, "film_atoms": 16, "film_atoms_near_the_least": 12, "near_means_within_angstrom": 0.35}}, "in_the_top_angstrom_of_a_cell_of_the_bare_face": "4 O and 2 Sn", "area_angstrom2": 93.5, "film_principal_strains": [-0.01, -0.0373], "angle_as_laid_between_film_shortest_in_plane_bond_and_face_shortest_repeat_degrees": 34.5, "k_mesh": [5, 2, 1], "electron_barrier_with_HSE06_edges_eV": 0.67, "ceramic_HSE06_gap_on_its_mesh_eV": 4.28, "barrier_range_over_the_middle_atoms_eV": 0.42, "barrier_definition": "The bulk's HSE06 conduction edge, lined up on the electrostatic potential at the slab's middle atoms, less the slab's r²SCAN+rVV10 Fermi level. The range is the span of those atoms' line-ups. That span is between single sites of a thin, relaxed slab, and isn't the mean's error. In 173 test designs the innermost atoms alone moved the mean by at most about 0.25 eV.", "bulk_HSE06_and_r2SCAN_edges_seconds_on_16_CPUs": 194, "crystals": ["CaSnO₃ is indexed in Pnma, with a = 5.670 Å, b = 7.870 Å, c = 5.498 Å, as DFT relaxed it. It started from the Crystallography Open Database's entry 9015404, which PET-MAD relaxed first."], "structure_relaxed_by_PET_MAD": {"cell_angstrom": [[0.0, 5.67, 0.0], [-16.493, 0.0, 0.0], [0.0, 0.0, 33.327]], "elements": ["Ca", "Ca", "Ca", "Ca", "Ca", "Ca", "O", "O", "O", "O", "O", "O", "O", "O", "O", "O", "O", "O", "Sn", "Sn", "Sn", "Sn", "Sn", "Sn", "O", "O", "O", "O", "O", "O", "Ca", "Ca", "Ca", "Ca", "Ca", "Ca", "O", "O", "O", "O", "O", "O", "O", "O", "O", "O", "O", "O", "Sn", "Sn", "Sn", "Sn", "Sn", "Sn", "O", "O", "O", "O", "O", "O", "Ca", "Ca", "Ca", "Ca", "Ca", "Ca", "O", "O", "O", "O", "O", "O", "O", "O", "O", "O", "O", "O", "Sn", "Sn", "Sn", "Sn", "Sn", "Sn", "O", "O", "O", "O", "O", "O", "Ca", "Ca", "Ca", "Ca", "Ca", "Ca", "O", "O", "O", "O", "O", "O", "O", "O", "O", "O", "O", "O", "Sn", "Sn", "Sn", "Sn", "Sn", "Sn", "O", "O", "O", "O", "O", "O", "Cr", "Cr", "Cr", "Cr", "Cr", "Cr", "Cr", "Cr", "Cr", "Cr", "Cr", "Cr", "Cr", "Cr", "Cr", "Cr", "Cr", "Cr", "Cr", "Cr", "Cr", "Cr", "Cr", "Cr", "Cr", "Cr", "Cr", "Cr", "Cr", "Cr", "Cr", "Cr", "Cr", "Cr", "Cr", "Cr", "Cr", "Cr", "Cr", "Cr", "Cr", "Cr", "Cr", "Cr", "Cr", "Cr", "Cr", "Cr", "Cr", "Cr", "Cr", "Cr", "Cr", "Cr", "Cr", "Cr", "Cr", "Cr", "Cr", "Cr", "Cr", "Cr", "Cr", "Cr"], "positions_angstrom": [[-8.124, 0.36, 5.681], [-2.626, 0.36, 5.681], [-13.621, 0.36, 5.681], [-11.123, 3.195, 5.681], [-5.625, 3.195, 5.681], [-0.128, 3.195, 5.681], [-7.772, 2.606, 5.5], [-2.274, 2.606, 5.5], [-13.269, 2.606, 5.5], [-5.977, 5.441, 5.5], [-0.48, 5.441, 5.5], [-11.475, 5.441, 5.5], [-9.282, 4.588, 7.066], [-3.784, 4.588, 7.066], [-14.78, 4.588, 7.066], [-9.965, 1.754, 7.066], [-4.467, 1.754, 7.066], [-15.462, 1.754, 7.066], [-8.265, 2.85, 7.451], [-2.768, 2.85, 7.451], [-13.763, 2.85, 7.451], [-10.981, 0.015, 7.451], [-5.483, 0.015, 7.451], [-16.478, 0.015, 7.451], [-7.2, 1.109, 7.883], [-1.702, 1.109, 7.883], [-12.697, 1.109, 7.883], [-6.549, 3.944, 7.883], [-1.052, 3.944, 7.883], [-12.047, 3.944, 7.883], [-8.173, 5.36, 9.44], [-2.675, 5.36, 9.44], [-13.67, 5.36, 9.44], [-5.574, 2.525, 9.439], [-0.076, 2.525, 9.439], [-11.071, 2.525, 9.439], [-8.814, 3.057, 9.436], [-3.317, 3.057, 9.436], [-14.312, 3.057, 9.436], [-10.43, 0.222, 9.436], [-4.932, 0.222, 9.436], [-15.927, 0.222, 9.436], [-6.579, 3.97, 10.986], [-1.081, 3.97, 10.986], [-12.076, 3.97, 10.986], [-7.166, 1.135, 10.986], [-1.669, 1.135, 10.986], [-12.664, 1.135, 10.986], [-10.994, 5.67, 11.4], [-5.497, 5.67, 11.4], [-16.492, 5.67, 11.4], [-8.248, 2.834, 11.4], [-2.751, 2.834, 11.4], [-13.746, 2.834, 11.4], [-9.912, 1.697, 11.836], [-4.414, 1.697, 11.836], [-15.409, 1.697, 11.836], [-9.33, 4.532, 11.836], [-3.832, 4.532, 11.836], [-14.828, 4.532, 11.836], [-8.293, 0.293, 13.349], [-2.792, 0.295, 13.348], [-13.799, 0.29, 13.344], [-10.94, 3.125, 13.344], [-5.456, 3.129, 13.347], [-16.448, 3.128, 13.349], [-7.727, 2.633, 13.4], [-2.22, 2.636, 13.395], [-13.212, 2.629, 13.393], [-6.028, 5.47, 13.395], [-0.521, 5.466, 13.401], [-11.526, 5.463, 13.394], [-9.3, 4.571, 15.026], [-3.799, 4.584, 15.017], [-14.796, 4.573, 15.026], [-9.945, 1.739, 15.026], [-4.449, 1.749, 15.016], [-15.44, 1.736, 15.024], [-8.253, 2.837, 15.387], [-2.759, 2.844, 15.37], [-13.749, 2.831, 15.363], [-10.993, -0.004, 15.364], [-5.49, 0.009, 15.371], [0.004, 0.002, 15.388], [-7.162, 1.143, 15.716], [-1.667, 1.145, 15.705], [-12.66, 1.136, 15.711], [-6.581, 3.98, 15.707], [-1.086, 3.978, 15.717], [-12.081, 3.971, 15.713], [-8.205, 5.377, 17.181], [-2.692, 5.388, 17.188], [-13.714, 5.36, 17.156], [-5.556, 2.552, 17.188], [-0.046, 2.54, 17.182], [-11.029, 2.524, 17.158], [-8.878, 3.08, 17.509], [-3.379, 3.101, 17.455], [-14.355, 3.074, 17.447], [-10.388, 0.239, 17.449], [-4.869, 0.264, 17.455], [-15.865, 0.243, 17.507], [-6.672, 4.105, 18.488], [-1.129, 4.082, 18.524], [-12.11, 4.024, 18.527], [-7.119, 1.248, 18.521], [-1.576, 1.268, 18.491], [-12.634, 1.188, 18.527], [-11.26, 5.623, 19.312], [-5.763, 5.659, 19.329], [-16.79, 5.661, 19.411], [-7.948, 2.828, 19.409], [-2.487, 2.823, 19.327], [-13.484, 2.788, 19.308], [-9.494, 1.554, 20.54], [-4.95, 2.839, 20.629], [-15.271, 1.383, 20.516], [-9.47, 4.217, 20.514], [-3.296, 5.672, 20.628], [-15.247, 4.392, 20.538], [-12.368, 1.476, 21.92], [-8.159, 1.424, 21.896], [-4.117, 1.424, 21.656], [-16.591, 1.492, 21.875], [-12.369, 4.311, 21.919], [-8.144, 4.332, 21.872], [-4.12, 4.258, 21.657], [-16.578, 4.257, 21.897], [-14.385, 2.887, 21.697], [-10.383, 2.887, 21.732], [-6.308, 2.861, 21.865], [-1.971, 2.859, 21.932], [-14.351, 0.052, 21.73], [-10.348, 0.048, 21.701], [-6.273, 0.024, 21.932], [-1.934, 0.025, 21.863], [-14.453, 1.463, 23.78], [-10.287, 1.463, 23.781], [-6.15, 1.463, 23.778], [-2.094, 1.445, 23.778], [-14.452, 4.298, 23.78], [-10.286, 4.298, 23.781], [-6.151, 4.281, 23.777], [-2.096, 4.296, 23.779], [-12.387, 2.877, 23.75], [-8.278, 2.874, 23.777], [-4.123, 2.874, 23.767], [-16.459, 2.875, 23.788], [-12.354, 0.041, 23.751], [-8.279, 0.038, 23.789], [-4.122, 0.039, 23.763], [-16.462, 0.041, 23.776], [-12.371, 1.456, 25.744], [-8.248, 1.456, 25.744], [-4.124, 1.456, 25.744], [-16.494, 1.456, 25.744], [-12.371, 4.291, 25.744], [-8.248, 4.291, 25.744], [-4.124, 4.291, 25.744], [-16.494, 4.291, 25.744], [-14.432, 2.873, 25.745], [-10.309, 2.873, 25.745], [-6.186, 2.873, 25.745], [-2.063, 2.873, 25.745], [-14.432, 0.038, 25.745], [-10.309, 0.038, 25.745], [-6.186, 0.038, 25.745], [-2.063, 0.038, 25.745], [-14.432, 1.456, 27.827], [-10.309, 1.456, 27.827], [-6.186, 1.456, 27.827], [-2.063, 1.456, 27.827], [-14.432, 4.291, 27.827], [-10.309, 4.291, 27.827], [-6.186, 4.291, 27.827], [-2.063, 4.291, 27.827], [-12.371, 2.873, 27.827], [-8.248, 2.873, 27.827], [-4.124, 2.873, 27.827], [-16.494, 2.873, 27.827], [-12.371, 0.038, 27.827], [-8.248, 0.038, 27.827], [-4.124, 0.038, 27.827], [-16.494, 0.038, 27.827]]}, "structure_relaxed_by_DFT": {"cell_angstrom": [[0.0, 5.67, 0.0], [-16.493, 0.0, 0.0], [0.0, 0.0, 33.327]], "elements": ["Ca", "Ca", "Ca", "Ca", "Ca", "Ca", "O", "O", "O", "O", "O", "O", "O", "O", "O", "O", "O", "O", "Sn", "Sn", "Sn", "Sn", "Sn", "Sn", "O", "O", "O", "O", "O", "O", "Ca", "Ca", "Ca", "Ca", "Ca", "Ca", "O", "O", "O", "O", "O", "O", "O", "O", "O", "O", "O", "O", "Sn", "Sn", "Sn", "Sn", "Sn", "Sn", "O", "O", "O", "O", "O", "O", "Ca", "Ca", "Ca", "Ca", "Ca", "Ca", "O", "O", "O", "O", "O", "O", "O", "O", "O", "O", "O", "O", "Sn", "Sn", "Sn", "Sn", "Sn", "Sn", "O", "O", "O", "O", "O", "O", "Ca", "Ca", "Ca", "Ca", "Ca", "Ca", "O", "O", "O", "O", "O", "O", "O", "O", "O", "O", "O", "O", "Sn", "Sn", "Sn", "Sn", "Sn", "Sn", "O", "O", "O", "O", "O", "O", "Cr", "Cr", "Cr", "Cr", "Cr", "Cr", "Cr", "Cr", "Cr", "Cr", "Cr", "Cr", "Cr", "Cr", "Cr", "Cr", "Cr", "Cr", "Cr", "Cr", "Cr", "Cr", "Cr", "Cr", "Cr", "Cr", "Cr", "Cr", "Cr", "Cr", "Cr", "Cr", "Cr", "Cr", "Cr", "Cr", "Cr", "Cr", "Cr", "Cr", "Cr", "Cr", "Cr", "Cr", "Cr", "Cr", "Cr", "Cr", "Cr", "Cr", "Cr", "Cr", "Cr", "Cr", "Cr", "Cr", "Cr", "Cr", "Cr", "Cr", "Cr", "Cr", "Cr", "Cr"], "positions_angstrom": [[-8.124, 0.36, 5.681], [-2.626, 0.36, 5.681], [-13.621, 0.36, 5.681], [-11.123, 3.195, 5.681], [-5.625, 3.195, 5.681], [-0.128, 3.195, 5.681], [-7.772, 2.606, 5.5], [-2.274, 2.606, 5.5], [-13.269, 2.606, 5.5], [-5.977, 5.441, 5.5], [-0.48, 5.441, 5.5], [-11.475, 5.441, 5.5], [-9.282, 4.588, 7.066], [-3.784, 4.588, 7.066], [-14.78, 4.588, 7.066], [-9.965, 1.754, 7.066], [-4.467, 1.754, 7.066], [-15.462, 1.754, 7.066], [-8.265, 2.85, 7.451], [-2.768, 2.85, 7.451], [-13.763, 2.85, 7.451], [-10.981, 0.015, 7.451], [-5.483, 0.015, 7.451], [-16.478, 0.015, 7.451], [-7.2, 1.109, 7.883], [-1.702, 1.109, 7.883], [-12.697, 1.109, 7.883], [-6.549, 3.944, 7.883], [-1.052, 3.944, 7.883], [-12.047, 3.944, 7.883], [-8.173, 5.36, 9.44], [-2.675, 5.36, 9.44], [-13.67, 5.36, 9.44], [-5.574, 2.525, 9.439], [-0.076, 2.525, 9.439], [-11.071, 2.525, 9.439], [-8.814, 3.057, 9.436], [-3.317, 3.057, 9.436], [-14.312, 3.057, 9.436], [-10.43, 0.222, 9.436], [-4.932, 0.222, 9.436], [-15.927, 0.222, 9.436], [-6.579, 3.97, 10.986], [-1.081, 3.97, 10.986], [-12.076, 3.97, 10.986], [-7.166, 1.135, 10.986], [-1.669, 1.135, 10.986], [-12.664, 1.135, 10.986], [-10.994, 5.67, 11.4], [-5.497, 5.67, 11.4], [-16.492, 5.67, 11.4], [-8.248, 2.834, 11.4], [-2.751, 2.834, 11.4], [-13.746, 2.834, 11.4], [-9.912, 1.697, 11.836], [-4.414, 1.697, 11.836], [-15.409, 1.697, 11.836], [-9.33, 4.532, 11.836], [-3.832, 4.532, 11.836], [-14.828, 4.532, 11.836], [-8.292, 0.296, 13.362], [-2.784, 0.297, 13.355], [-13.809, 0.292, 13.352], [-10.931, 3.128, 13.352], [-5.464, 3.132, 13.355], [-16.448, 3.131, 13.362], [-7.732, 2.624, 13.377], [-2.214, 2.623, 13.367], [-13.191, 2.608, 13.378], [-6.033, 5.459, 13.367], [-0.515, 5.459, 13.377], [-11.548, 5.444, 13.377], [-9.321, 4.538, 14.96], [-3.805, 4.558, 14.965], [-14.787, 4.53, 14.98], [-9.953, 1.694, 14.98], [-4.442, 1.723, 14.966], [-15.419, 1.703, 14.96], [-8.269, 2.809, 15.368], [-2.756, 2.825, 15.344], [-13.742, 2.802, 15.353], [-10.997, -0.035, 15.353], [-5.492, -0.011, 15.344], [0.022, -0.026, 15.368], [-7.188, 1.093, 15.628], [-1.674, 1.105, 15.632], [-12.667, 1.097, 15.706], [-6.573, 3.94, 15.632], [-1.059, 3.928, 15.628], [-12.073, 3.933, 15.706], [-8.219, 5.35, 17.133], [-2.699, 5.383, 17.144], [-13.68, 5.305, 17.186], [-5.549, 2.548, 17.144], [-0.028, 2.515, 17.133], [-11.06, 2.47, 17.186], [-8.883, 3.039, 17.373], [-3.368, 3.089, 17.37], [-14.348, 3.014, 17.416], [-10.393, 0.179, 17.416], [-4.879, 0.254, 17.37], [-15.858, 0.204, 17.372], [-6.686, 4.111, 18.397], [-1.109, 4.088, 18.406], [-12.174, 3.964, 18.534], [-7.139, 1.252, 18.406], [-1.562, 1.275, 18.396], [-12.566, 1.128, 18.535], [-11.182, 5.492, 19.317], [-5.781, 5.667, 19.262], [-16.79, 5.673, 19.311], [-7.95, 2.838, 19.311], [-2.466, 2.832, 19.262], [-13.558, 2.658, 19.317], [-9.586, 1.622, 20.444], [-4.908, 3.035, 20.476], [-15.377, 1.439, 20.024], [-9.364, 4.275, 20.025], [-3.34, 5.87, 20.475], [-15.155, 4.456, 20.443], [-12.396, 1.77, 21.821], [-8.189, 1.686, 21.811], [-4.127, 1.636, 21.628], [-16.535, 1.705, 21.709], [-12.344, 4.605, 21.822], [-8.205, 4.541, 21.709], [-4.12, 4.472, 21.628], [-16.551, 4.521, 21.811], [-14.405, 3.228, 21.791], [-10.302, 3.206, 21.501], [-6.284, 3.074, 21.765], [-2.01, 3.082, 21.852], [-14.438, 0.37, 21.5], [-10.334, 0.394, 21.791], [-6.237, 0.247, 21.853], [-1.963, 0.239, 21.764], [-14.443, 1.697, 23.83], [-10.307, 1.706, 23.856], [-6.172, 1.694, 23.851], [-2.064, 1.674, 23.84], [-14.433, 4.541, 23.855], [-10.297, 4.532, 23.83], [-6.183, 4.509, 23.84], [-2.075, 4.529, 23.851], [-12.361, 3.114, 23.852], [-8.259, 3.113, 23.839], [-4.135, 3.094, 23.844], [-16.48, 3.11, 23.857], [-12.378, 0.279, 23.852], [-8.26, 0.275, 23.857], [-4.112, 0.259, 23.844], [-16.48, 0.278, 23.839], [-12.37, 1.69, 25.946], [-8.247, 1.69, 25.946], [-4.124, 1.69, 25.946], [-16.493, 1.69, 25.946], [-12.37, 4.525, 25.946], [-8.247, 4.525, 25.946], [-4.124, 4.525, 25.946], [-16.493, 4.525, 25.946], [-14.432, 3.108, 25.946], [-10.308, 3.108, 25.946], [-6.185, 3.108, 25.946], [-2.062, 3.108, 25.946], [-14.432, 0.272, 25.946], [-10.308, 0.272, 25.946], [-6.185, 0.272, 25.946], [-2.062, 0.272, 25.946], [-14.432, 1.69, 28.028], [-10.308, 1.69, 28.028], [-6.185, 1.69, 28.028], [-2.062, 1.69, 28.028], [-14.432, 4.525, 28.028], [-10.308, 4.525, 28.028], [-6.185, 4.525, 28.028], [-2.062, 4.525, 28.028], [-12.37, 3.108, 28.028], [-8.247, 3.108, 28.028], [-4.124, 3.108, 28.028], [-16.493, 3.108, 28.028], [-12.37, 0.272, 28.028], [-8.247, 0.272, 28.028], [-4.124, 0.272, 28.028], [-16.493, 0.272, 28.028]]}, "notes_on_the_results": {"warnings": ["This interface has reacted: the film has pulled 2 O out of place, breaking each one's shortest bond to the ceramic. So these works are not those of an intact interface.", "The ceramic's top, from which the height is taken, is at its highest O, and 0.80 Å above the bare face's. Of the atoms in its outer 1 Å, 6 of 12 O have risen by 0.35 to 0.80 Å and 6 of 12 O have sunk by 0.39 to 0.53 Å. The rest have kept their heights within 0.1 Å.", "The ceramic itself would cleave for less than the work of adhesion, at 3.14 J/m²."]}, "run_times": ["search of a film's placings with PET-MAD (184 atoms): 244 s on 16 vCPUs (AMD EPYC).", "r²SCAN+rVV10 relaxation of a slab in our DFT code (184 atoms): 2,604 s on 60 vCPUs (Intel Xeon).", "r²SCAN+rVV10 relaxation of a slab in our DFT code, 6 runs (64 to 120 atoms): 27 to 2,672 s each on 16 vCPUs (AMD EPYC, Intel Xeon).", "r²SCAN+rVV10 levels of a slab in our DFT code (184 atoms): 364 s on 60 vCPUs (Intel Xeon)."]}